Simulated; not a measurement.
{"formula": "In", "space_group": "I4/mmm", "property": "relaxed structure and ground state", "method": {"name": "RPBE", "program": "dft", "in_general": "The crystal is relaxed with density functional theory in a plane-wave PAW code, using RPBE, a GGA functional, with spin. DFT starts from a learned potential's guess (PET-MAD or PET-OMat) where that lies near the starting structure, and from the starting structure too where the guess goes far. A few collinear magnetic orders are tried wherever a moment survives, and the relaxation keeps the starting symmetry unless such an order lowers it. All this is at 0 K, for perfectly ordered crystals, without zero-point energy, spin–orbit coupling, a Hubbard U or long-range dispersion forces."}, "structure": {"cell": {"a": 3.386, "c": 5.022}, "sites": [["In", "2a", 0, 0, 0]], "relaxed_in": "RPBE", "starting_structure": "a measured one from the Crystallography Open Database", "before_relaxation": {"space_group": "I4/mmm", "cell": {"a": 3.251, "c": 4.947}, "sites": [["In", "2a", 0, 0, 0]]}}, "values": {"volume_Å3_per_atom": 28.79, "density_g_per_cm3": 6.62, "formation_energy_eV_per_atom": 0.0, "band_gap_eV": 0.0, "magnetic_order": "none"}, "measured": ["Measured at an unlisted temperature: a = 3.251 Å and c = 4.947 Å (Moshopoulou et al., Acta Crystallographica B, 2006; COD 2100456). The relaxed volume is 10.1% larger."], "notes_on_the_results": {"notes": ["Relaxed In: space group I4/mmm, 1 atom in the primitive cell, 28.79 Å³ per atom, 6.62 g/cm³", "Neighbours: In has 12 In (4 at 3.39 and 8 at 3.47 Å) [cuboctahedron].", "Formation energy: 0.000 eV per atom, from tetragonal In (space group I4/mmm).", "Magnetism: no moments survive from a start with parallel spins.", "Band gap (RPBE): none, so it is a metal. The density of states at the Fermi level, averaged over about 0.1 eV, is 0.47 per eV per atom."]}, "run_times": {"this_calculation": ["RPBE single point (1 atom, 7×7×7 k-mesh, spin-polarised): 3 s on 4 vCPUs (Intel Xeon).", "RPBE relaxation, 2 runs (1 atom, 9 steps): 20 s (3,456 k-points) and 66 s (20×20×20 k-mesh) on 4 vCPUs (Intel Xeon).", "RPBE single point with band energies (1 atom, 12×12×12 k-mesh, bands at 569 k-points): 3 s on 4 vCPUs (Intel Xeon).", "Together these used 6.1 vCPU-minutes."]}}